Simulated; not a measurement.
{"formula": "ZrTe2", "space_group": "P-3m1", "property": "Seebeck coefficient against doping and temperature", "of": {"carriers": "holes"}, "method": {"name": "Boltzmann equation at a constant relaxation time, on HSE06's bands with spin–orbit coupling, as our own script fitted them to its levels and r²SCAN's", "program": "The DFT code and BoltzTraP2 26.3.1", "known_error": "In our tests on five undoped semimetals at 300 K, it had the wrong sign in two, and missed the measured coefficients by 8 to 79 μV/K, while it gave another, Fe₂VAl, a false gap of about 1 eV. Our only test on a doped crystal whose bands overlap by over 0.1 eV in r²SCAN was Cu₃SbSe₄, which is really a semiconductor, and there it missed measured coefficients by up to 370 μV/K."}, "notes": ["BoltzTraP2 interpolated the bands from 805 k-points that symmetry leaves distinct, and misses further points near the edges by about 1 meV.", "Each mass is that of one parabolic band with as many holes and the same conductivity or Seebeck coefficient. Those are of the holes alone, and count the undoped crystal's own among them.", "The values without an axis are for grains of all orientations side by side.", "While one sign of carrier conducts, the coefficient depends on how the relaxation time changes with energy, and not on its length. The second set of values has scattering in proportion to the density of states, which in doped crystals missed measurements by more, nearly always falling short, and sometimes had the wrong sign. Among undoped semimetals it had the measured sign in CoSi, NbP, NbAs and TaAs, but on r²SCAN's bands not in Fe₂VAl.", "Doping only moves the Fermi level in the static crystal's bands, which is crude at 10²¹ per cm³. Phonon drag and polarons are left out, and whether the crystal can be so doped or so heated isn't calculated."], "caution": "Some of these results are doubtful; see the notes after them.", "values": {"net_doping_per_cm3": [1e+18, 1e+19, 1e+20, 1e+21], "seebeck_coefficient_microvolt_per_K": {"300 K": [-16, -16, -14, 13], "600 K": [-29, -29, -24, 23], "900 K": [-35, -35, -30, 28]}, "seebeck_coefficient_with_scattering_by_density_of_states_microvolt_per_K": {"300 K": [13, 13, 15, 0], "600 K": [32, 33, 36, 6], "900 K": [40, 40, 41, 13]}, "seebeck_coefficient_by_axis_microvolt_per_K": {"a": {"300 K": [-18, -18, -16, 12], "600 K": [-33, -33, -28, 21], "900 K": [-42, -41, -36, 25]}, "c": {"300 K": [-5, -5, -4, 17], "600 K": [0, 0, 2, 32], "900 K": [11, 11, 14, 42]}}, "conductivity_over_relaxation_time_1e18_per_ohm_m_s": {"300 K": [62, 62, 60, 70], "600 K": [64, 64, 62, 70], "900 K": [68, 68, 67, 72]}, "conductivity_over_relaxation_time_by_axis_1e18_per_ohm_m_s": {"a": {"300 K": [81, 81, 78, 87], "600 K": [85, 84, 81, 88], "900 K": [90, 90, 87, 90]}, "c": {"300 K": [23, 23, 23, 35], "600 K": [24, 24, 24, 35], "900 K": [25, 25, 25, 36]}}, "undoped_seebeck_coefficient_microvolt_per_K": {"300 K": -16, "600 K": -29, "900 K": -35}, "undoped_seebeck_coefficient_with_scattering_by_density_of_states_microvolt_per_K": {"300 K": 13, "600 K": 32, "900 K": 40}, "undoped_seebeck_coefficient_by_axis_microvolt_per_K": {"a": {"300 K": -18, "600 K": -33, "900 K": -42}, "c": {"300 K": -5, "600 K": 0, "900 K": 11}}, "undoped_conductivity_over_relaxation_time_1e18_per_ohm_m_s": {"300 K": 62, "600 K": 64, "900 K": 68}, "undoped_conductivity_over_relaxation_time_by_axis_1e18_per_ohm_m_s": {"a": {"300 K": 81, "600 K": 85, "900 K": 90}, "c": {"300 K": 23, "600 K": 24, "900 K": 25}}, "undoped_carriers_of_each_sign_per_cm3": {"300 K": 3.4e+20, "600 K": 3.7e+20, "900 K": 4.3e+20}, "fermi_level_below_the_valence_band_top_eV": {"300 K": [0.51, 0.52, 0.53, 0.81], "600 K": [0.53, 0.53, 0.55, 0.8], "900 K": [0.55, 0.55, 0.56, 0.8]}, "conductivity_mass_in_electron_masses": {"300 K": [0.26, 0.26, 0.27, 0.4], "600 K": [0.28, 0.28, 0.28, 0.41], "900 K": [0.3, 0.3, 0.31, 0.41]}, "seebeck_mass_in_electron_masses": {"300 K": [0.34, 0.34, 0.35, 0.43], "600 K": [0.36, 0.36, 0.36, 0.44], "900 K": [0.37, 0.37, 0.38, 0.45]}, "highest_power_factor_over_relaxation_time_1e10_W_per_m_K2_s": {"300 K": 1.2, "600 K": 3.8, "900 K": 5.4}, "doping_at_that_power_factor_per_cm3": {"300 K": 1e+21, "600 K": 1e+21, "900 K": 1e+21}, "seebeck_coefficient_at_that_power_factor_microvolt_per_K": {"300 K": 13, "600 K": 23, "900 K": 28}, "overlap_of_these_bands_eV": 0.67}, "structure": {"cell": {"a": 3.991, "c": 6.723}, "sites": [["Zr", "1a", 0, 0, 0], ["Te", "2d", "1/3", "2/3", 0.2631]], "relaxed_in": "r²SCAN+rVV10", "starting_structure": "a calculated one from the Materials Project"}, "ground_state": {"method": "r²SCAN+rVV10", "program": "dft", "energy_above_hull_meV_per_atom": 0, "magnetic_order": "none"}, "notes_on_the_results": {"notes": ["The bands are r²SCAN's, corrected by a fit to HSE06's own levels at 61 k-points. Near the edges the fit misses a point that is left out of it by about 3 meV, on average.", "The bands have an overlap of 0.67 eV, against an overlap of 0.73 eV in r²SCAN with spin–orbit coupling. A narrow gap or an overlap can change much with the method, and these results with it.", "Within 0.3 eV of their top, the valence bands have maxima at Γ (one valley) and at Γ (one valley, 0.20 eV lower).", "If the real crystal has a gap, even HSE06 may leave it too narrow or closed, since the structure was relaxed without one, which can move the bonds that set it.", "The undoped crystal's own electrons and holes change the coefficient by 10 μV/K or more up to 10²⁰ per cm³ at 300 K, up to 10²⁰ at 600 K and up to 10²¹ at 900 K, and the second set's often at heavier doping and lower temperature too. Those values, of which some even have their sign reversed, hang on the overlap, and on giving electrons and holes the same relaxation time.", "The undoped values hang on the overlap, and the coefficient above all on the assumption that electrons and holes have the same relaxation time. At 300, 600 and 900 K the two sets disagree even in its sign, so the bands alone don't settle it.", "The highest power factor is sought among the dopings of 10¹⁷ to 10²¹ per cm³ that give the coefficient the carriers' own sign, and leave the Fermi level within 0.5 eV of the overlap. At 300, 600 and 900 K it is still rising at one of those limits. At 300, 600 and 900 K its coefficient is under 100 μV/K in size, so the carriers' own conduction of heat would leave a poor thermoelectric.", "The remaining notes are on the crystal's structure and ground state.", "Spin–orbit coupling takes the ground state's density of states at the Fermi level from 0.20 to 0.26 per eV per atom."]}, "run_times": {"this_property": ["r²SCAN single point, 2 runs (3 atoms): 2 s (144 k-points) and 10 s (2,890 k-points) on 4 vCPUs (AMD EPYC).", "r²SCAN single point with band energies, 2 runs (3 atoms, 576 k-points): 5 s (bands at 21 k-points) and 7 s (bands at 320 k-points) on 4 vCPUs.", "r²SCAN single point with band energies (3 atoms, 576 k-points, bands at 943 k-points): 8 s on 16 vCPUs (AMD EPYC).", "r²SCAN+SOC single point with band energies, 5 runs (3 atoms, 648 k-points): from 15 s (bands at 54 k-points) to 30 s (bands at 252 k-points) on 16 vCPUs, summing to 1.9 min.", "r²SCAN+SOC single point with band energies, 4 runs (3 atoms, 648 k-points): from 20 s (bands at 13 k-points) to 41 s (bands at 40 k-points) on 4 vCPUs, summing to 1.8 min.", "Gaussian-process model of a hybrid's correction to the bands, 3 runs: 1 to 2 s each on 4 vCPUs (AMD EPYC), summing to 5 s.", "HSE06+SOC single point with band energies, 2 runs (3 atoms, 81 k-points, light settings): 4.6 min (bands at 20 k-points) and 4.7 min (bands at 28 k-points) on 16 vCPUs (AMD EPYC).", "BoltzTraP2, band interpolation and Boltzmann transport (3 atoms, 6 bands, 805 irreducible k-points): 39 s on 4 vCPUs (AMD EPYC).", "BoltzTraP2, band interpolation and search for valleys (3 atoms, 6 bands, 805 irreducible k-points): 36 s on 4 vCPUs (AMD EPYC).", "Together these used 3.2 vCPU-hours."]}}